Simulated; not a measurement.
{"formula": "Ba3MgPtO6", "space_group": "R-3c", "property": "band gap under pressure", "method": {"name": "r²SCAN, from cells of slightly less and more volume with the shape and atoms relaxed, at 0 K", "program": "dft", "known_error": "In our tests of r²SCAN on nine mostly stiff crystals without moments, the gap's dE/d ln V was on average 1.0 eV from the measured one and its dE/dP 7 meV per GPa, though a soft crystal's error per GPa can be many times that."}, "notes": ["The slopes leave out spin–orbit coupling, which can change them.", "The remaining notes are on the crystal's structure and ground state.", "In our tests on compounds of Rh, Ir, Pd, Pt or Au with oxygen or a halogen, the gap in r²SCAN was typically 30 to 50% narrower than HSE06's, which may itself be too wide.", "With spin–orbit coupling a gap in r²SCAN is usually too narrow, so it needn't be nearer the real one than the gap without."], "values": {"gap_slope_with_pressure_meV_per_GPa": 18.8, "gap_slope_with_log_volume_eV": -2.05, "least_direct_gap_slope_with_log_volume_eV": -1.89, "hydrostatic_bulk_modulus_GPa": 109}, "structure": {"cell": {"a": 10.156, "c": 11.356}, "sites": [["Ba", "18e", 0.3633, 0, 0.25], ["Mg", "6a", 0, 0, 0.25], ["Pt", "6b", 0, 0, 0], ["O", "36f", 0.0172, 0.1619, 0.3836]], "relaxed_in": "r²SCAN", "starting_structure": "a guess, made by putting other elements into another crystal's structure, and relaxing or resizing it with learned potentials"}, "ground_state": {"method": "r²SCAN", "program": "dft", "energy_above_hull_meV_per_atom": 0, "band_gap_eV": 3.09, "band_gap_with_spin_orbit_eV": 2.98, "magnetic_order": "none"}, "notes_on_the_results": {"notes": ["With 2% less and more volume (steps of 0.02 in ln V), and the shape and atoms relaxed, the pressure changes by +2.28 and −2.09 GPa, which is a bulk modulus of 109 GPa. Each 1% of volume changes a by 0.34% and c by 0.32%.", "The r²SCAN gap changes by +41 meV when squeezed and by −41 meV when stretched, so dE/d ln V is −2.05 eV and dE/dP is 18.8 meV per GPa.", "The least direct gap changes by +38 meV when squeezed and by −38 meV when stretched, so its dE/d ln V is −1.89 eV and its dE/dP is 17.3 meV per GPa."]}, "run_times": {"this_property": ["r²SCAN relaxation in a fixed cell, 5 runs (22 atoms, 128 k-points): from 10 s (1 step) to 20 s (4 steps) on 16 vCPUs, summing to 73 s.", "r²SCAN single point with band energies (22 atoms, 32 k-points, bands at 26 k-points): 17 s on 4 vCPUs (AMD EPYC).", "r²SCAN single point with band energies, 2 runs (22 atoms, 32 k-points, bands at 26 k-points): 10 to 11 s each on 16 vCPUs.", "Together these used 26 vCPU-minutes."]}}